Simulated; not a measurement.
{"formula": "KSnSb", "space_group": "P6_3mc", "property": "piezoelectric response", "method": {"name": "r²SCAN+rVV10, from the Berry phases and stresses of strained cells, the Born charges and the vibrations at Γ, at 0 K, with the response to a field in r²SCAN", "program": "dft", "known_error": "In our tests of r²SCAN on three crystals like wurtzite, d₃₃ was 2 to 20% from the measured one, and a soft crystal's coefficients, or those whose electrons' and atoms' parts largely cancel, can be much further off."}, "notes": ["The coefficients are the independent ones of one domain, in Voigt's notation, with x along a and y in the plane of a and b. e is for a held strain, and d for a free crystal. Both change sign in the inverted crystal.", "The values leave out spin–orbit coupling.", "The remaining notes are on the crystal's structure and ground state.", "Without spin–orbit coupling, a narrow gap in r²SCAN+rVV10 of a compound of Sb, Te, Hg or Tl can be too wide as well as too narrow.", "With spin–orbit coupling a gap in r²SCAN+rVV10 is usually too narrow, so it needn't be nearer the real one than the gap without."], "caution": "Some of these results are doubtful; see the notes after them.", "structure": {"cell": {"a": 4.381, "c": 12.975}, "sites": [["K", "2b", "1/3", "2/3", 0], ["Sn", "2a", 0, 0, 0.2009], ["Sb", "2b", "1/3", "2/3", 0.3106]], "relaxed_in": "r²SCAN+rVV10", "starting_structure": "a measured one from the Crystallography Open Database"}, "values": {"largest_longitudinal_e_C_per_m2": 0.1, "largest_longitudinal_d_pC_per_N": 4.5, "largest_shear_d_pC_per_N": 6.9, "size_of_hydrostatic_d_pC_per_N": 2.2, "largest_longitudinal_g_mV_m_per_N": 54.3, "largest_thickness_coupling_k2_percent": 0.2, "largest_shear_thickness_coupling_k2_percent": 0.7, "largest_clamped_film_e31f_C_per_m2": 0.19, "largest_harvesting_figure_GPa": 0.46, "e_C_per_m2": {"e15": -0.06, "e31": -0.17, "e33": 0.06}, "d_pC_per_N": {"d15": -3.9, "d31": -3.4, "d33": 4.5}, "elastic_constants_GPa": {"C11": 52.7, "C12": 17.9, "C13": 15.1, "C33": 35.4, "C44": 16.3}}, "ground_state": {"method": "r²SCAN+rVV10", "program": "dft", "energy_above_hull_meV_per_atom": 0, "magnetic_order": "none"}, "notes_on_the_results": {"notes": ["The longitudinal e is largest in size along any direction 58° from c, at −0.10 C/m². Of that, −0.26 comes from the electrons with the atoms held, and +0.16 from the atoms' shifts, to which the vibration at 158 cm⁻¹ (51% Sb and 49% Sn, by kinetic energy) gives +0.19.", "A plate's most nearly longitudinal thickness vibration has a coupling k² of up to 0.2%, with the plate's normal along any direction 53° from c. Along it, the static permittivity with the cell held is 11.8, and the stiffness against stretching is 48 GPa. A shear thickness vibration's k² is up to 0.7%, with the normal along any direction 28° from c. Its motion is along (x, y, z) = (0.79, 0.00, −0.62) if the normal lies between x and z, with an e of 0.10 C/m² in size and a stiffness at zero field of 14.3 GPa. The static permittivity along that normal is 10.1.", "In a film that its substrate holds in the plane, the transverse coefficient e₃₁,f, which is the charge on its faces for a stretch in the plane, is up to 0.19 C/m² in size, with the film's normal along c. With that normal, e₃₁,f is −0.19 C/m² for any stretch in the plane. Of the −0.19, −0.15 comes from the electrons with the atoms held, and −0.04 from the atoms' shifts. The harvesting figure e₃₁,f²/ε is up to 0.46 GPa, with the normal along c, where the film's relative permittivity is 9.3.", "In size, the largest longitudinal d is 4.5 pC/N, along c. The largest voltage coefficient g of a plate with electrodes on its faces, which is d over the free crystal's permittivity, both along its normal, is 54.3 mV m/N, along c. The largest shear coefficient of any cut is 6.9 pC/N in size, with the field along any direction 32° from c, and the shear in a plane that contains the field. The hydrostatic coefficient, which is the polarisation that an equal pressure on all sides gives, is 2.2 pC/N in size. For a field along the polar axis, in whichever sense gives the larger result, the least of the three principal strain coefficients is −3.4 pC/N.", "The electrons' and the atoms' parts largely cancel, so e and the figures that follow from it are rough."]}, "run_times": {"this_property": ["r²SCAN+rVV10 finite-difference Γ-point phonons with their ground state (6 atoms, 243 k-points): 29 s on 16 vCPUs (AMD EPYC).", "r²SCAN DFPT permittivity and Born charges with their ground state (6 atoms, 243 k-points, further k-points of its own for the field's response): 7.8 min on 4 vCPUs (AMD EPYC 7R13).", "r²SCAN+rVV10 single point with Berry-phase polarisation, 4 runs (6 atoms, 484 k-points): 44 to 83 s each on 4 vCPUs, summing to 4.4 min.", "r²SCAN+rVV10 single point with Berry-phase polarisation (6 atoms, 484 k-points): 26 s on 16 vCPUs (AMD EPYC).", "Together these used 63 vCPU-minutes."]}}